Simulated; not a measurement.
{"formula": "Pd2Hg5", "space_group": "P4/mbm", "property": "optical response and colour of a metal", "method": {"name": "r²SCAN", "program": "dft", "known_error": "In our tests on 21 metals, its reflectance near 633 nm missed the measured one by 4 percentage points in the median, but by 19 to 28 in copper, TiN and AuAl₂, and in an earlier test by 38 in VN."}, "notes": ["The spectrum is that of independent particles, without local fields or spin–orbit coupling. The free electrons' damping isn't calculated, but taken as 0.1 eV. The transitions between bands are smeared by 0.1 eV, and their lifetimes, which would smooth peaks and dips, are left out.", "A reflectance is a flat surface's at normal incidence, and the colour is that of its mirror reflection in daylight. They and ε are means over polarisations. The film is free-standing and has that mean ε, and the sunlight is AM1.5G. The sphere is far smaller than the wavelength, and a value for a range is a mean over photon energy.", "The lowest plasmon is taken as the first energy at which ε₁ rises through zero with an ε₂ under 2, or under 5 if that zero is sharp."], "caution": "The crystal's structure or ground state is in some doubt; see the notes after the results.", "values": {"unscreened_plasma_energy_of_free_electrons_eV": 5.32, "polarisation_of_plasmon_and_onset": "none, as they are those of the mean ε", "lowest_plasmon_eV": null, "interband_onset_eV": null, "reflectance_percent": {"450 nm": 55, "550 nm": 56, "633 nm": 60, "650 nm": 61}, "permittivity_at_633_nm": {"ε1": -7.5, "ε2": 13}, "interband_ε2": {"0.5 eV": 102, "0.75 eV": 75, "1 eV": 39, "1.25 eV": 21, "1.5 eV": 14, "2 eV": 12, "3 eV": 10, "5 eV": 4.6}, "plasmonic_quality_−ε1/ε2_at_633_nm": 0.6, "colour_CIELAB": {"L*": 80, "a*": 2, "b*": 2, "C*": 2}, "sunlight_absorbed_by_an_opaque_piece_percent": 32, "daylight_through_a_10_nm_film_percent": 32, "width_of_hyperbolic_range_eV": 0.0, "absorption_of_a_small_sphere_in_water_um2_per_um3": {"400 to 700 nm": 21, "700 to 1350 nm": 4.6}, "mean_interband_ε2_from_800_to_2500_nm": 47}, "structure": {"cell": {"a": 9.772, "c": 2.971}, "sites": [["Pd", "4g", 0.1801, 0.6801, 0], ["Hg", "2c", 0, 0.5, 0.5], ["Hg", "8j", 0.0641, 0.2041, 0.5]], "relaxed_in": "r²SCAN", "starting_structure": "a measured one from the Crystallography Open Database"}, "ground_state": {"method": "r²SCAN", "program": "dft", "energy_above_hull_meV_per_atom": 55, "magnetic_order": "none"}, "notes_on_the_results": {"notes": ["The mean ε₁ first rises through zero at 8.26 eV, but with an ε₂ of 2.1 that is too damped to count as a plasmon. With such a loss a zero counts only if its width is under a fifth of its energy, and this one's width is more than that energy. The mean ε has no plasmon up to 24 eV.", "The mean ε₂ of the transitions between bands is already over 1 at 0.3 eV, the lowest energy that is looked at, so no onset is given.", "At 633 nm, by axis, ε is −11 + 14i across c and 0.02 + 10i along c. Depending on the polarisation, it reflects 68% across c and 43% along c, a contrast of 25 points.", "The absorption of a small sphere of it in water has no strong, clear peak between 0.5 and 5 eV, but rises to 116 μm² per μm³ by 5 eV. The sphere's plasmon needs ε₁ near −3.5 and a small ε₂.", "From 1.96 eV to 2.59 eV, ε₁ is negative for one polarisation and positive for another, and that is the widest of several such stretches. But to count as hyperbolic it has to be larger in size than ε₂ in both, and no such range is 0.05 eV wide. Within that stretch it comes nearest at 2.24 eV, where ε is −7.7 + 12i across c and 4.2 + 14i along c.", "The remaining notes are on the crystal's structure and ground state.", "The crystal's relaxation moved far from the starting structure."]}, "run_times": {"this_property": ["r²SCAN single point with independent-particle optics (14 atoms, 256 k-points, 242 bands, k·p interpolation between the k-points): 3.0 min on 4 vCPUs (AMD EPYC)."]}}